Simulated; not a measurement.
{"what": "The least recoil energy that knocks H off a surface, as in sputtering and in the ion step of plasma atomic layer etching", "surface": "Si(100)-(2×1), with one NH₂ and one H on each dimer, and every NH₂ on the same side of the row", "kick": "It's given to the H atom, along the outward normal.", "series": "Other records change the material, its ending, the modifier, its coverage, the kicked atoms or the angle.", "method": "Born–Oppenheimer molecular dynamics in plane-wave PAW DFT, with r²SCAN in VASP, a cutoff of 400 eV and no dipole correction. It has a shifted 2×2 mesh, Gaussian smearing of 0.08 eV, whose free energy it follows, and the PAW files H, N and Si.", "search": "The kicked atoms are given one common velocity, and the rest start still, at 0 K. Velocity Verlet moves them on VASP's forces, with no thermostat and a time step that keeps each move under about 0.1 Å. As bonds stretch, the electrons are solved again from spin-polarised starts, and a lower state is taken. A trial near the threshold then goes back to about where that state became the lower. The energy that it still gains is added to the outward motion of the kicked atoms and their ligands. A trial ends once the leading atom has turned back, or has come clear, with whatever it carries, by 2.5 Å more than the covalent radii's sum and at least 4 Å, or by 0.8 Å less once it's over the whole slab and pulled by under 0.2 eV/Å. One that does neither in 1.6 ps or 700 steps, or that nears the slab's next image, counts as not leaving. One that is clear counts as leaving if it has energy to spare. That is its kinetic energy along the normal, less the binding that remains and the numerical drift of the total energy, of which a hot molecule, or one with atoms that weren't kicked, is charged only its rise's share. The binding comes from the slab and the fragment calculated apart, each neutral and as it stands. Kicks are tried until one that takes it off and one that doesn't lie within 6%. That assumes that a stronger kick never does less, which can fail where the atom runs into others or can take them with it. Where that seemed likely, a weaker kick was tried too.", "limits": "This is one site and one direction, and counts only the first flight. What leaves is taken to be neutral, and the electrons stay in their lowest state that was found. Their total spin is free to change, which a real flight may be too quick for, and would then cost more. There are no vibrations, which would spread the threshold, and no spin–orbit coupling, which would lower it for a heavy open-shell atom. It isn't the ion energy at which sputtering begins, since an ion passes on only part of its energy, and that has to be turned outwards.", "check_against_measurements": "Three thresholds in r²SCAN were checked against electron-beam damage. A threshold's largest part is the energy to free an atom, which was checked by 24 elements' cohesive energies, without zero-point or spin–orbit terms. In r²SCAN those are a mean of 0.36 eV (6%) off, and the differences between elements 0.51 eV (25%), of which 94% have the right sign. The three thresholds meet the marks that were set beforehand, but those differences miss theirs, of 20%, so a comparison between elemental solids is rough. Its bonds to other elements weren't checked.", "slab": "H₂₈N₄Si₅₆, over 118 Å². The slab was cut from the bulk crystal, with 7 atomic layers and an H-capped back. The lowest 2 layers and their H are held. The top's arrangement is the lowest in DFT of several that annealing with the learned potential PET-MAD-S proposed. Its lattice is r²SCAN+rVV10's, from our DFT code. Its free atoms were relaxed in r²SCAN in VASP, to a largest force of 0.03 eV/Å.", "threshold_in_r²SCAN": {"eV": 5.3, "between_eV": [5.163, 5.447], "found": "as the middle of those two kicks, to within 2.7%", "the_H_leaves_just_above_it_as": "H", "ratio_to_the_frozen_removal_energy": 1.14}, "the_kicked_atoms": {"about": "In r²SCAN, before the kick. Bonds are judged by distance, up to 1.25 times the covalent radii's sum, but none is counted between a compound's cations, and only one for an H on a non-metal. Bader's charges scatter by about 0.1 e between like atoms, and divide a bond between the host's own atoms unreliably.", "kicked_mass_Da": 1.0, "depth_of_the_H_under_the_highest_atom_Å": 0.0, "bonds_to_the_rest_Å": {"H–N": [1.02]}, "Bader_charges_e": {"the_kicked_H": 0.44, "mean_of_the_atoms_that_hold_it": {"N": -1.61}}, "the_slab's_gap_on_these_k_points_eV": 1.55}, "frozen_removal_energy": {"about": "The energy to take the kicked atoms far away with every atom frozen, theirs and the slab's, as single points on the r²SCAN structure. The slab and the free atoms are each neutral, and each the lowest that a few starting spins led to. The other methods start from r²SCAN's electronic states, and only rVV10 has long-range dispersion. Nothing relaxes, so it's more than a desorption energy.", "eV": {"r²SCAN": 4.65, "r²SCAN+rVV10": 4.67, "PBEsol": 4.79, "RPBE": 4.46, "HSE06": 4.78}, "the_methods": "agree that it costs energy", "spread_eV": 0.33, "spread_%_of_r²SCAN's": 7.1, "moments_in_r²SCAN_μB": {"free H": 1, "the slab that is left": 1.0}}, "trials_in_r²SCAN": [{"kick_eV": 5.163, "outcome": "the H turned back", "after_fs": 22, "steps_calculated": 35, "highest_rise_Å": 1.47, "gained_by_changes_of_spin_state_eV": 0.01, "drift_of_the_total_energy_%_of_the_kick": -0.1}, {"kick_eV": 5.447, "outcome": "H leaves", "after_fs": 23, "steps_calculated": 42, "highest_rise_Å": 2.62, "kinetic_energy_along_the_normal_eV": 0.31, "binding_that_remains_eV": 0.02, "spare_eV": 0.28, "gained_by_changes_of_spin_state_eV": 0.03, "drift_of_the_total_energy_%_of_the_kick": 0.4}, {"kick_eV": 6.814, "outcome": "H leaves", "after_fs": 12, "steps_calculated": 32, "highest_rise_Å": 2.7, "kinetic_energy_along_the_normal_eV": 1.77, "binding_that_remains_eV": 0.01, "spare_eV": 1.73, "gained_by_changes_of_spin_state_eV": 0.41, "drift_of_the_total_energy_%_of_the_kick": 0.4}], "the_slowest_flight_that_left": {"about": "In r²SCAN, after the kick of 5.447 eV. The rise, the kinetic energy and the pull are along the normal, for the centre of mass of the kicked atoms with any ligands that hung on them, less any that have broken away. Their moment is that within the PAW spheres, which hold only part of it.", "columns": ["fs", "rise_Å", "kinetic_energy_eV", "the_cell's_potential_energy_eV", "pull_back_eV_per_Å", "moment_μB"], "rows": [[1.76, 0.53, 3.74, 1.63, 4.96, 0.0], [4.1, 1.03, 1.35, 3.7, 4.28, 0.0], [8.45, 1.5, 0.35, 4.61, 0.44, 0.33], [14.72, 2.0, 0.33, 4.67, 0.02, 0.37], [21.06, 2.5, 0.32, 4.63, 0.03, 0.38]], "hardest_pull_eV_per_Å": 5.02, "at_a_rise_of_Å": 0.62, "as_H_comes_clear": {"angle_from_the_normal_deg": 47, "kinetic_energy_of_its_sideways_motion_eV": 0.35, "kinetic_energy_of_the_slab_eV": 0.18, "largest_move_of_an_atom_of_the_slab_Å": 0.32}}, "least_energy_of_a_particle_that_could_give_the_kick": {"about": "By the kinematics of one elastic head-on collision, from the r²SCAN threshold. They hold only for one direct hit from behind the atom, as by an electron that has crossed a thin foil, and aren't thresholds for a plasma's ions.", "an_ion_eV": {"He": 8.25, "Ne": 29.3, "Ar": 55.2, "Kr": 113.0, "Xe": 175.0}, "an_electron_keV": 2.43}, "tests_of_the_method": {"The frozen removal energy in r²SCAN on a Γ-centred 3×3 mesh": {"eV": 4.65, "difference_eV": 0.0, "difference_%": 0.0}}, "structure": {"about": "In Å, with atoms counted from 0.", "cell": [[10.872, 0.0, 0.0], [0.0, 10.872, 0.0], [0.0, 0.0, 25.2]], "symbols": ["Si", "Si", "Si", "Si", "Si", "Si", "Si", "Si", "Si", "Si", "Si", "Si", "Si", "Si", "Si", "Si", "Si", "Si", "Si", "Si", "Si", "Si", "Si", "Si", "Si", "Si", "Si", "Si", "Si", "Si", "Si", "Si", "Si", "Si", "Si", "Si", "Si", "Si", "Si", "Si", "Si", "Si", "Si", "Si", "Si", "Si", "Si", "Si", "Si", "Si", "Si", "Si", "Si", "Si", "Si", "Si", "H", "H", "H", "H", "H", "H", "H", "H", "H", "H", "H", "H", "H", "H", "H", "H", "N", "H", "H", "N", "H", "H", "H", "H", "H", "H", "N", "H", "H", "N", "H", "H"], "positions": [[5.436, 5.436, 2.928], [8.154, 8.154, 2.928], [5.436, 0.0, 2.928], [8.154, 2.718, 2.928], [0.0, 5.436, 2.928], [2.718, 8.154, 2.928], [0.0, 0.0, 2.928], [2.718, 2.718, 2.928], [9.513, 6.795, 4.287], [1.359, 9.513, 4.287], [9.513, 1.359, 4.287], [1.359, 4.077, 4.287], [4.077, 6.795, 4.287], [6.795, 9.513, 4.287], [4.077, 1.359, 4.287], [6.795, 4.077, 4.287], [8.176, 5.413, 5.643], [0.022, 8.131, 5.643], [8.131, 0.023, 5.643], [10.849, 2.74, 5.643], [2.696, 5.459, 5.644], [5.413, 8.176, 5.643], [2.74, 10.849, 5.643], [5.458, 2.696, 5.643], [1.358, 6.795, 7.082], [4.076, 9.512, 7.082], [1.36, 1.359, 6.919], [4.077, 4.077, 6.92], [6.795, 6.795, 6.92], [9.513, 9.512, 6.919], [6.794, 1.359, 7.082], [9.512, 4.077, 7.082], [0.006, 5.429, 8.481], [2.724, 8.147, 8.481], [0.004, 10.868, 8.237], [2.722, 2.715, 8.238], [5.439, 5.433, 8.237], [8.157, 8.151, 8.238], [5.441, 10.864, 8.481], [8.159, 2.711, 8.481], [4.17, 6.729, 9.728], [6.888, 9.447, 9.728], [4.007, 1.428, 9.724], [6.725, 4.145, 9.725], [9.443, 6.863, 9.725], [1.289, 9.581, 9.725], [9.606, 1.293, 9.727], [1.452, 4.011, 9.728], [3.241, 4.953, 10.969], [5.959, 7.672, 10.969], [2.209, 0.505, 10.937], [4.927, 3.223, 10.938], [7.645, 5.941, 10.937], [10.362, 8.66, 10.938], [8.677, 10.39, 10.969], [0.524, 2.235, 10.969], [4.63, 4.63, 2.006], [6.242, 6.242, 2.006], [7.348, 7.348, 2.006], [8.959, 8.959, 2.006], [4.632, 10.068, 2.0], [6.239, 0.804, 2.0], [7.35, 1.914, 2.0], [8.957, 3.522, 2.0], [0.804, 6.239, 2.0], [10.068, 4.632, 2.0], [3.522, 8.957, 2.0], [1.914, 7.35, 2.0], [0.806, 0.806, 2.006], [10.066, 10.066, 2.006], [1.912, 1.912, 2.006], [3.524, 3.524, 2.006], [2.931, 5.445, 12.612], [2.521, 4.74, 13.219], [2.427, 6.318, 12.734], [5.651, 8.163, 12.612], [5.144, 9.035, 12.735], [5.244, 7.457, 13.22], [2.589, 0.128, 12.335], [5.307, 2.845, 12.335], [8.024, 5.564, 12.335], [10.741, 8.282, 12.335], [8.369, 0.014, 12.611], [7.96, 10.183, 13.221], [7.866, 0.888, 12.73], [0.216, 2.725, 12.612], [10.679, 2.018, 13.218], [10.578, 3.595, 12.735]], "held_atoms": [0, 1, 2, 3, 4, 5, 6, 7, 8, 9, 10, 11, 12, 13, 14, 15, 56, 57, 58, 59, 60, 61, 62, 63, 64, 65, 66, 67, 68, 69, 70, 71], "kicked_atoms": [73], "direction_of_the_kick": [0, 0, 1], "moves_of_over_0.2_Å_by_the_end_of_the_trial_at_5.447_eV": {"H 73": [0.98, 1.42, 2.62], "H 74": [-0.23, -0.21, 0.04]}}, "run_times": ["r²SCAN relaxation in VASP (88 atoms): 232 s on 32 vCPUs (AMD EPYC).", "single point in VASP (r²SCAN), 6 runs (87 to 88 atoms): 109 to 483 s each on 32 vCPUs (AMD EPYC, Intel Xeon).", "single points of a free atom or molecule in VASP, in several spin states (r²SCAN) (1 atoms): 19 s on 16 vCPUs (Intel Xeon).", "a leg of a r²SCAN trajectory in VASP, 4 runs (88 atoms): 524 to 4,564 s each on 32 vCPUs (AMD EPYC, Intel Xeon).", "single points in VASP (r²SCAN, r²SCAN+rVV10, PBEsol, RPBE), 2 runs (87 to 88 atoms): 151 to 303 s each on 32 vCPUs (AMD EPYC).", "single points of a free atom or molecule in VASP, in several spin states (r²SCAN, r²SCAN+rVV10, PBEsol, RPBE) (1 atoms): 44 s on 16 vCPUs (Intel Xeon).", "r²SCAN single point in VASP, with Bader's charges by critic2 (88 atoms): 78 s on 32 vCPUs (AMD EPYC).", "single points in VASP (r²SCAN, HSE06), 2 runs (87 to 88 atoms): 1,047 to 1,052 s each on 32 vCPUs (AMD EPYC).", "single points of a free atom or molecule in VASP, in several spin states (r²SCAN, HSE06) (1 atoms): 64 s on 16 vCPUs (AMD EPYC)."]}